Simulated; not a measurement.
{"formula": "Cu2CdGeSe3S", "space_group": "Cm", "property": "surface energy and band edges", "of": {"face": "(0 0 1)", "terminations": ["half a plane of Cu, with 2 Se at 1.33 Å beneath it as cut", "half a plane of Cu, with SeS at 1.19 Å beneath it as cut"]}, "method": {"name": "r²SCAN on a slab, with HSE06 for the band edges that are marked so", "program": "dft", "known_error": "In our tests on ten faces, ionisation energies were on average 0.4 eV off in HSE06 and 0.8 in r²SCAN, and up to 1.1 and 1.7 too low (MgO), and seven faces' affinities 0.3 and 0.4 eV off on average, and up to 0.9 and 1.2; the surface energy is untested."}, "notes": ["The cut leaves half of one plane on each side, and a face that ends in a whole plane can have very different values.", "The cut breaks 9.2 Cu–Se (2.42 to 2.43 Å) and 3.1 Cu–S (2.27 Å) bonds per nm², for the two new faces together.", "The slab's two sides differ, so its energy and stress are their means, and any pair of numbers is in the order of the terminations.", "The slab is bare and stoichiometric. A learned potential (PET-OMat) chose its cut and starting positions, from which r²SCAN relaxed it, with its middle held. A reconstruction may have been missed.", "The remaining notes are on the crystal's structure and ground state.", "r²SCAN puts Cu's and Ag's filled d levels too high, so such a compound's gap is typically 0.6 to 1.1 eV too narrow, and can close."], "caution": "Some of these results are doubtful; see the notes after them.", "structure": {"cell": {"a": 8.054, "b": 8.074, "c": 6.76, "beta": 126.05}, "sites": [["Cu", "4b", 0, 0.2356, 0], ["Cd", "2a", 0.4869, 0, 0.4781], ["Ge", "2a", 0.9993, 0, 0.4831], ["Se", "2a", 0.6307, 0, 0.2102], ["Se", "4b", 0.1311, 0.2315, 0.757], ["S", "2a", 0.0929, 0, 0.2239]], "relaxed_in": "r²SCAN", "starting_structure": "a calculated one from the Open Quantum Materials Database", "slab": {"atoms": 32, "thickness_A": 21.9, "surface_cell": {"a": 5.7, "b": 5.7, "gamma": 90.1}}}, "values": {"mean_surface_energy_J_per_m2": 0.32, "ionisation_energy_eV": [4.73, 4.96], "electron_affinity_eV": [4.43, 4.66], "ionisation_energy_hse06_eV": [5.17, 5.45], "electron_affinity_hse06_eV": [4.15, 4.43], "mean_tensile_surface_stress_averaged_over_directions_N_per_m": 0.1, "outer_atoms_move_out_from_slab_middle_A": [{"Cu": -1.18}, {"Cu": -1.05}]}, "ground_state": {"method": "r²SCAN", "program": "dft", "energy_above_hull_meV_per_atom": 9, "magnetic_order": "none"}, "notes_on_the_results": {"notes": ["Relaxing moves Cu atoms by up to 1.2 Å, so the values are of a face that has rearranged, and may no longer end as it was cut."]}, "run_times": {"this_property": ["The learned potential PET-OMat, first guess at the structure, which DFT may not use (8 atoms): 13 s on 4 vCPUs (AMD EPYC).", "The learned potential PET-OMat, screening and relaxations of candidate slabs, 3 runs (at most 128 atoms): from 57 s (1 face) to 4.6 min (13 faces) on 16 vCPUs (AMD EPYC), summing to 6.7 min.", "r²SCAN single point, 26 runs: from 17 s (16 atoms, 108 k-points) to 6.2 min (80 atoms, 35 k-points, cell with vacuum) on 16 vCPUs (AMD EPYC), summing to 48 min.", "r²SCAN single point, 5 runs: from 21 s (8 atoms, 175 k-points) to 46 s (8 atoms, 225 k-points) on 4 vCPUs (AMD EPYC), summing to 3.0 min.", "r²SCAN relaxation in a fixed cell, 12 runs (cell with vacuum): from 31 s (24 atoms, 16 k-points, 5 steps) to 6.8 min (80 atoms, 20 k-points, 7 steps) on 16 vCPUs (AMD EPYC), summing to 23 min.", "r²SCAN single point with band energies, 3 runs (cell with vacuum): from 72 s (32 atoms, 25 k-points, bands at 38 k-points) to 3.0 min (64 atoms, 15 k-points, bands at 17 k-points) on 16 vCPUs (AMD EPYC), summing to 5.6 min.", "r²SCAN single point with band energies, 2 runs (8 atoms, bands at 1 k-point): 16 s (80 k-points) and 17 s (5×5×5 k-mesh) on 4 vCPUs (AMD EPYC).", "HSE06 single point with band energies (8 atoms, 80 k-points, bands at 1 k-point): 23 s on 16 vCPUs (AMD EPYC).", "HSE06 single point, 5 runs (cell with vacuum): from 67 s (24 atoms, 9 k-points) to 6.4 min (48 atoms, 6 k-points) on 16 vCPUs (AMD EPYC), summing to 14 min.", "Together these used 26 vCPU-hours.", "These runs were for 6 cuts of its faces together."]}}